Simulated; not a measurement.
{"formula": "BiTa7O19", "space_group": "P-6c2", "property": "point defect", "of": {"defect": "interstitial H"}, "method": {"name": "r²SCAN supercell at one k-point, searched from several starting structures in PBEsol, corrected for its size, and set against HSE06's band edges", "program": "VASP 6.6.1, with our DFT code for the band edges and the permittivity, and pydefect 0.10.1 for the correction", "known_error": "Hydrogen's levels were 0.07 eV from measured ones on average in eight semiconductors, though in wide gaps it came out deep where a shallow state is also seen; formation energies were 0.5 eV off for Schottky and Frenkel pairs, nearly all in halides, and a like calculation of neutral oxygen vacancies was 0.8 eV off."}, "notes": ["Charges from +1 to −1 were calculated, in a supercell of 162 atoms whose images lie 10.8 Å apart. There, at one mean-value k-point, away from Γ, VASP relaxed eleven defect structures with PBEsol, and then, with r²SCAN, the best at each charge that the defect held. A relaxation stops, often at its first step in the second functional, once it is predicted to gain under 4 meV more in the first or 8 meV in the second, and that gain is counted. One that runs out of steps may have up to 50 meV left. The size correction (after Kumagai and Oba) uses a static permittivity of 40 to 75 by axis.", "Only its likeliest places were calculated, so a lower one may have been missed. Only the nearest neighbours are listed, so longer bonds may be left out. In such a compound of Bi and Ta, HSE06's gap may be too wide as well as too narrow, and the levels' depths err with it. The edges' error also passes into the formation energies of charged states, and of those with a shallow or localised carrier.", "The remaining notes are on the crystal's structure and ground state.", "With spin–orbit coupling a gap in r²SCAN is usually too narrow, so it needn't be nearer the real one than the gap without."], "caution": "The crystal's structure or ground state is in some doubt; see the notes after the results.", "structure": {"cell": {"a": 6.226, "c": 20.055}, "sites": [["Bi", "2a", 0, 0, 0], ["Ta", "2c", "1/3", "2/3", 0], ["Ta", "12l", 0.0266, 0.3341, 0.1564], ["O", "4g", 0, 0, 0.134], ["O", "4h", "1/3", "2/3", 0.1669], ["O", "6k", 0.0437, 0.2922, 0.25], ["O", "12l", 0.0991, 0.3832, 0.0571], ["O", "12l", 0.4209, 0.0875, 0.6537]], "relaxed_in": "r²SCAN", "starting_structure": "a measured one from the Crystallography Open Database"}, "values": {"host_band_gap_eV": 4.42, "stable_charges": [1, -1], "transition_levels": [{"charges": "+1/-1", "above_valence_band_eV": 3.64, "below_conduction_band_eV": 0.78}], "formation_energy_with_fermi_level_at_valence_band_top_eV": {"+1": -2.11, "-1": 5.17}, "formation_energy_with_fermi_level_in_mid_gap_eV": 0.1, "growth_for_these_energies": {"favours_the_defect": "most", "chemical_potentials_from_elements_at_0_K_eV": {"H": -0.71}, "in_equilibrium_with": ["H₂ gas at 1000 K and 1 bar"]}}, "ground_state": {"method": "r²SCAN", "program": "our DFT code", "energy_above_hull_meV_per_atom": 0, "magnetic_order": "none"}, "notes_on_the_results": {"notes": ["Aligned by the mean electrostatic potential, HSE06's valence-band top lies 0.55 eV below r²SCAN's, and its conduction-band bottom 0.30 eV above r²SCAN's, whose gap is 3.57 eV with the supercell's settings. These values leave out spin–orbit coupling, which narrows the ground state's gap by 0.31 eV. Unless it is said below, a deep level stays put while those edges move, so its depth changes by that edge's shift.", "The level (+1/−1) takes more than one electron at once (negative U), and there the charge 0 lies 0.48 eV higher with its electron self-trapped (and its self-interaction taken out).", "At a charge of +1, it has 1 O at 0.97 Å. At a charge of −1, it has 1 Bi at 1.80 Å.", "The following capture's numbers are only for information, and aren't settled, since one of its two states is never stable. At a charge of 0 the defect can capture a hole from the valence-band top, which frees 4.12 eV. The atoms then move, by 1.5 amu^½ Å in mass-weighted distance, and give 0.31 eV to phonons, so the emission peaks at 3.81 eV. Of that relaxation, 0.13 eV is the correction for the cell's size, mostly for the ions' polarisation beyond it. The motion and its forces are only those within the cell. By the forces that set off that motion, the phonons' mean energy is 78 meV, and so the Huang–Rhys factor is 3.9. That makes the band 0.37 eV wide at half its height in the cold, and 0.38 eV at 300 K. The two states' parabolas cross 11.8 eV up, which is the classical barrier to capture without light. Any error in HSE06's gap passes into these energies. This capture is at the level (+1/0), 4.12 eV above the valence-band top and 0.29 eV below the conduction-band bottom. That isn't among the levels above, since the state at a charge of 0 misses being stable by 0.48 eV where it comes nearest. In that state the electron traps itself. 24% of its orbital is on one Ta, with 38% in all on three more Ta, up to 5.4 Å away. The first Ta's 7 bonds to O, of 1.84 to 2.27 Å, lengthen by between 0.00 and 0.03 Å.", "With the Fermi level at the valence-band top, the formation energy is 2.02 eV at a charge of 0. By these runs that charge is never stable.", "H₂ is taken as no richer than at 1000 K and 1 bar, and all else is at 0 K. Steam and hydrogen's other gaseous compounds are counted only as solids at 0 K, so in a crystal that hydrogen reduces easily the true formation energy is higher. With the Fermi level less than 2.11 eV above the valence-band top its energy is below zero, so it would form until it had pushed the Fermi level back.", "The remaining notes are on the crystal's structure and ground state.", "The ground state's band edges weren't searched for again with spin–orbit coupling, so its gap with that may be too wide.", "Without spin–orbit coupling, a wide gap in r²SCAN of an oxide of Bi is typically within about 10% of the measured edge of absorption."]}, "run_times": {"this_property": ["Our DFT code, r²SCAN single point (54 atoms, 32 k-points): 49 s on 4 vCPUs (AMD EPYC).", "Our DFT code, HSE06 single point with band energies (54 atoms, 9 k-points, bands at 1 k-point): 3.2 min on 16 vCPUs (AMD EPYC).", "Our DFT code, r²SCAN single point with band energies (54 atoms, 50 k-points, bands at 4 k-points): 45 s on 4 vCPUs (Intel Xeon 6975P-C).", "Our DFT code, r²SCAN DFPT Γ-point phonons, permittivity and Born charges with their ground state (54 atoms, 32 k-points, further k-points of its own for the field's response): 8.1 min on 16 vCPUs (AMD EPYC).", "pydefect, finite-size charge corrections, 18 runs: 2 to 7 s each on 4 vCPUs, summing to 71 s.", "Its runs, timed or not, include those on the perfect crystal, and any on an element, but not those behind its hull of competing phases."]}}